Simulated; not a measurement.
{"formula": "Ti4Pd2Pt3", "space_group": "C2/m", "property": "altermagnetism and spin splitting", "method": {"name": "r²SCAN", "program": "dft", "known_error": "Its classing of a given order agreed with a second analysis for all 137 antiferromagnets in our tests, so it is as sure as the calculated order and structure."}, "notes": ["In the calculated order, spins are parallel out to 2.98 Å, and opposed in all of the Ti1–Ti2 pairs at 3.68 Å and in all of the Ti2–Ti2 pairs at 3.75 Å. An element's sites are numbered as they come in the structure. The real crystal's pattern can be another.", "The values leave out spin–orbit coupling.", "The remaining notes are on the crystal's structure and ground state.", "r²SCAN can give a metal moments that are too large, or that the real one lacks, and can choose the wrong order."], "caution": "The crystal's structure or ground state is in some doubt; see the notes after the results.", "structure": {"cell": {"a": 8.666, "b": 4.015, "c": 8.234, "beta": 104.07}, "sites": [["Ti", "4i", 0.0236, 0, 0.346], ["Ti", "4i", 0.335, 0, 0.111], ["Pd", "4i", 0.3323, 0, 0.7832], ["Pt", "2a", 0, 0, 0], ["Pt", "4i", 0.3373, 0, 0.4296]], "relaxed_in": "r²SCAN", "starting_structure": "a calculated one from the Alexandria database"}, "values": {"is_altermagnet": false, "largest_spin_moment_within_a_sphere_μB": 0.57}, "ground_state": {"method": "r²SCAN", "program": "dft", "energy_above_hull_meV_per_atom": 54, "magnetic_order": "antiferromagnetic", "kind_of_order_is_decided_in_this_method": false}, "notes_on_the_results": {"notes": ["It isn't an altermagnet, since a translation takes one spin's atoms to the other's, which makes the two spins' bands the same at every k-point. None of the orders that were searched is one.", "The remaining notes are on the crystal's structure and ground state.", "The magnetic order is undecided, since the lowest states are too close to rank with confidence."]}}